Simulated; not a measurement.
{"formula": "Mg5Rh2AgBi2", "space_group": "P4/mbm", "property": "orbital make-up of the electronic states", "method": {"name": "r²SCAN, with Löwdin's projections of the states", "program": "our DFT code", "known_error": "In our tests on 61 crystals, our DFT code and VASP agreed within 0.05 eV on a centre and 1 point on a share nine times in ten, but another choice of orbitals often changes a share by 10 to 60% of itself, and typically moves a centre by 0.1 eV, or by 0.3 for an early metal's d and 0.7 for a metal's p."}, "notes": ["Our DFT code projects the states on free atoms' orbitals, made orthogonal by Löwdin's method, and our own script averages over energy, so counts and shares are approximate.", "A shell's centre is the mean energy of the middle 80% of its filled states, over all its element's atoms, and its marks are the means around their 10% and 90% points. Its count includes its share of the bonds, so a formally empty shell has one too.", "Energies are from the Fermi level, and states are counted down to −12 eV, or −17 for Bi 6s and Bi 6p. A shell may have gaps between its marks, so its centre is a mean and needn't be a level. Weight in a distant band can pull a mark far out, and the centre too.", "Densities of states are of both spins, and are converged to about 5%, except beside narrow peaks and in dips. Those at the Fermi level are averaged over about 0.1 eV, so beside a steep edge they take in its tail.", "These states are calculated without spin–orbit coupling, which would split Bi 6p."], "caution": "Some of these results are doubtful; see the notes after them.", "structure": {"cell": {"a": 11.165, "c": 3.274}, "sites": [["Mg", "2c", 0, 0.5, 0.5], ["Mg", "8j", 0.0465, 0.2085, 0.5], ["Rh", "4g", 0.369, 0.869, 0], ["Ag", "2a", 0, 0, 0], ["Bi", "4g", 0.1888, 0.6888, 0]], "relaxed_in": "r²SCAN", "starting_structure": "a calculated one from the Alexandria database"}, "values": {"filled_shells": {"Rh 4d": {"electrons_per_atom": 8.9, "centre_eV": -1.99, "lower_mark_eV": -3.2, "upper_mark_eV": -1.0}, "Ag 4d": {"electrons_per_atom": 9.9, "centre_eV": -5.45, "lower_mark_eV": -5.9, "upper_mark_eV": -4.9}, "Bi 6s": {"electrons_per_atom": 1.9, "centre_eV": -11.11, "lower_mark_eV": -12.3, "upper_mark_eV": -5.7}, "Bi 6p": {"electrons_per_atom": 3.8, "centre_eV": -3.18, "lower_mark_eV": -5.6, "upper_mark_eV": -0.7}}, "states_at_the_fermi_level_per_eV_per_atom": 0.36, "mean_states_per_eV_per_atom_in_ranges_from_the_fermi_level": {"−1.5 to 0 eV": 0.63, "−0.3 to 0 eV": 0.39, "0 to 0.3 eV": 0.33, "0 to 1.5 eV": 0.35}, "shares_at_the_fermi_level_percent": {"Bi 6p": 27, "Rh 4d": 22, "Bi 6s": 2, "Ag 4d": 1, "the rest": 49}, "states_at_the_fermi_level_per_eV_per_atom_of_its_element": {"Rh 4d": 0.39, "Ag 4d": 0.023, "Bi 6s": 0.031, "Bi 6p": 0.48}}, "ground_state": {"method": "r²SCAN", "program": "our DFT code", "energy_above_hull_meV_per_atom": 173, "magnetic_order": "none"}, "notes_on_the_results": {"notes": ["Within 1.5 eV of the Fermi level the density of states, per eV and atom and averaged over about 0.1 eV, is highest (1.13) at −1.30 eV. Within 1.5 eV of the Fermi level it is lowest (0.31) at +1.20 eV.", "The rest of the states lies in shells that aren't named, such as most elements' outer s, or in no orbital, as between the atoms. At the Fermi level it is so large that the named shells are a poor description. Most metals' empty p shells aren't projected on, so their neighbours' counts and shares take in part of that weight."]}, "run_times": {"this_property": ["Our DFT code, r²SCAN single point with density of states (20 atoms, 176 k-points, 720-point k-mesh for the density of states): 61 s on 16 vCPUs (Intel Xeon)."]}}